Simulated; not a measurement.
{"formula": "YSc2Hf", "space_group": "R3m", "property": "a calculation that gave no result", "of": {"calculation": "magnetocrystalline anisotropy", "settings": {"functional": "r2SCAN", "self-consistent": false}}, "method": {"name": "magnetocrystalline anisotropy, for the crystal as relaxed in r²SCAN", "program": "dft"}, "notes": ["The remaining notes are on the crystal's structure and ground state.", "r²SCAN can give a metal moments that are too large, or that the real one lacks, and can choose the wrong order."], "structure": {"cell": {"a": 3.34, "c": 32.347}, "sites": [["Y", "3a", 0, 0, 0], ["Sc", "3a", 0, 0, 0.2452], ["Sc", "3a", 0, 0, 0.4238], ["Hf", "3a", 0, 0, 0.8352]], "relaxed_in": "r²SCAN", "starting_structure": "a calculated one from the Alexandria database"}, "ground_state": {"method": "r²SCAN", "program": "dft", "energy_above_hull_meV_per_atom": 104, "magnetic_order": "antiferromagnetic"}, "notes_on_the_results": {"notes": ["The anisotropy is not settled, since the spins' response to spin–orbit coupling could not be solved."]}, "run_times": {"this_calculation": ["r²SCAN single point with force-theorem magnetic anisotropy, stopped by an error (8 atoms, 256 k-points, spin-polarised): 1.9 min on 16 vCPUs (Intel Xeon)."]}}